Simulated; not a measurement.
{"formula": "C24H16HgMn2N4S6Sb2", "space_group": "P-1", "property": "magnetic ordering temperature, exchange couplings and magnons", "method": {"name": "r²SCAN+rVV10 fit to collinear orders' energies, with a classical Monte Carlo", "program": "The DFT code and UppASD 6.0.2", "known_error": "On insulators in our tests, it came within a quarter of the measured ordering temperature for 8 of 17, and was mostly too high."}, "notes": ["These values belong to the calculated collinear order, which may well not be the real one, and another order would have others.", "The couplings are from the energies of collinear orders, with the relaxed crystal held. 12 runs were made, in cells of up to 110 atoms. The k-meshes have 16 to 36 points.", "The model leaves out anisotropy, which can hold a collinear order against a small gain.", "The Curie–Weiss temperature is much rougher than an ordering temperature, and can have the wrong sign where couplings compete.", "A coupling's neighbours are the number of such pairs that an atom of its first site has, on average.", "With the same couplings, quantum spins S would have mean-field and Curie–Weiss temperatures (S + 1)/S times as large as these classical ones.", "For Cr, Mn, Fe and Ni, r²SCAN's couplings are about 1.2 to 2.2 times too strong (judging by Alaei et al., arXiv:2504.15764). Classical spins order too low, which partly hides that in the temperature.", "The values leave out spin–orbit coupling.", "The remaining notes are on the crystal's structure and ground state.", "Without a U, the gap in r²SCAN+rVV10 of a compound with moments on an open d shell can be several times too narrow.", "r²SCAN+rVV10 can choose the wrong magnetic order, or give one to a crystal that really has none."], "caution": "Some of these results are doubtful; see the notes after them.", "values": {"neel_temperature_K": null, "mean_field_temperature_K": null, "curie_weiss_temperature_K": -85, "model_keeps_the_order": false, "magnon_bandwidth_meV": null, "mean_spins_with_what_they_induce_μB": {"Mn": 5.0}, "chief_couplings": [{"pair": "Mn–Mn", "distance_Å": 3.47, "neighbours": 1, "spins": "opposed", "J_meV": -20.9}, {"pair": "Mn–Mn", "distance_Å": 7.16, "neighbours": 1, "spins": "parallel", "J_meV": -0.5}, {"pair": "Mn–Mn", "distance_Å": 7.67, "neighbours": 2, "spins": "parallel", "J_meV": -0.33}]}, "structure": {"cell": {"a": 7.669, "b": 8.43, "c": 11.457, "alpha": 106.92, "beta": 93.15, "gamma": 101.51}, "sites": [["N", "2i", 0.2168, 0.5874, 0.7908], ["N", "2i", 0.4292, 0.7514, 0.6628], ["H", "2i", -0.0201, 0.171, 0.4275], ["H", "2i", 0.0956, 0.7055, 0.1437], ["H", "2i", 0.1136, 0.8462, 0.3676], ["H", "2i", 0.1241, 0.5746, 0.9525], ["H", "2i", 0.1594, 0.3294, 0.3098], ["H", "2i", 0.3871, 0.5863, 0.3065], ["H", "2i", 0.382, 0.0445, 0.3442], ["H", "2i", 0.4026, 0.1386, 0.5742], ["Mn", "2i", 0.4307, 0.8238, 0.8702], ["Hg", "1a", 0, 0, 0], ["C", "2i", 0.0112, 0.6463, 0.1992], ["C", "2i", 0.0219, 0.7241, 0.3236], ["C", "2i", 0.0731, 0.2911, 0.4751], ["C", "2i", 0.0855, 0.3566, 0.6055], ["C", "2i", 0.1101, 0.5101, 0.8545], ["C", "2i", 0.1721, 0.3788, 0.4094], ["C", "2i", 0.2047, 0.5138, 0.6682], ["C", "2i", 0.2943, 0.5372, 0.47], ["C", "2i", 0.3135, 0.6034, 0.5995], ["C", "2i", 0.3983, 0.6336, 0.4062], ["C", "2i", 0.4738, 0.1615, 0.3997], ["C", "2i", 0.4863, 0.215, 0.5282], ["Sb", "2i", 0.3827, 0.2472, 0.8773], ["S", "2i", 0.1488, 0.9702, 0.822], ["S", "2i", 0.341, 0.3448, 0.0891], ["S", "2i", 0.3697, 0.8864, 0.0942]], "relaxed_in": "r²SCAN+rVV10", "starting_structure": "a measured one from the Crystallography Open Database"}, "ground_state": {"method": "r²SCAN+rVV10", "program": "dft", "energy_above_hull_meV_per_atom": 160, "magnetic_order": "antiferromagnetic"}, "notes_on_the_results": {"notes": ["They are fitted to E = −Σ J e·e over pairs of unit vectors, so a positive J favours parallel spins. There are 4 couplings, out to 8.9 Å, which take in those of longer bonds. Of the couplings, 1 is too small to tell from none, and taken as none. The fit misses the energies by 0.30 meV per spin, where those energies span 22 meV per spin. So large a misfit could hide weak couplings that matter, so the results are rough.", "All of one atom's couplings add up to: Mn +19.8 meV. In such a sum each counts as positive where it favours this order. In the model, parallel spins lie 21 meV per spin above this order, with the structure held.", "Cooled in UppASD, the model ends in a spiral or canted state, 1.2 meV per spin below this order. That gain is 10.6% of the cooled state's energy. In that state the Mn–Mn pairs at 7.16 Å that are parallel in this order have a mean cosine of −1.00, and the Mn–Mn pairs at 7.67 Å that are parallel in this order have a mean cosine of −1.00.", "In a classical Monte Carlo (UppASD) the cooled state orders at 3.9 K, against 85 K in mean field. Since that state isn't the collinear order that was calculated, neither of its temperatures is given as a value. In one direction its order has next to no stiffness, since its layers or chains are hardly coupled or since couplings cancel, and a lone layer or chain of such spins never quite orders. So the Monte Carlo's figure is only an estimate: the temperature at which the order spreads across the finite sample that was simulated, or across one of its layers. Whether and where the real crystal orders would depend on its anisotropy and on quantum fluctuations, which are left out."]}, "run_times": {"this_property": ["r²SCAN+rVV10 single point, 12 runs (spin-polarised): from 33 s to 85 s (both of those: 55 atoms, 36 k-points) on 16 vCPUs (AMD EPYC), summing to 10 min.", "UppASD, classical Heisenberg Monte Carlo temperature scan with the model's ground state (4 spins and 8 couplings per cell, supercells of some thousands of spins): 90 s on 16 vCPUs (AMD EPYC).", "Together these used 3.2 vCPU-hours."]}}